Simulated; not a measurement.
{"fragment": "CHOH", "formula": "CH2O", "covered_by": "O*, 15 in the cell, or 13.5 a nm²", "face": "Mo(321)", "about": "Part of a network of reactions for the thermal atomic layer deposition of Mo on itself. The slab was cut from the crystal at rev-vdW-DF2's lattice (a = 3.149 Å), and is 8.2 Å thick, with its lowest 45% of atoms held. It has narrow (110) terraces, between close-packed steps. In rev-vdW-DF2's tests of this slab with Cl, CO and an adatom, a finer k-mesh than the energies' moved an energy of adsorption by up to 0.02 eV (0.9%), a wider cell (where the site was the same) by 0.010 eV (0.5%), and more held layers by 0.007 eV (0.4%), where the percentages are of those energies' mean size.", "method": "Plane-wave PAW DFT in our DFT code. rev-vdW-DF2 made the structures and vibrations, from starts that learned potentials proposed, and r²SCAN+rVV10, optB88-vdW and RPBE are single points on those structures. optB88-vdW is close kin to rev-vdW-DF2, so their agreement shows little. RPBE has no dispersion, so it binds large fragments too weakly, to the slab and to each other. A star marks what is adsorbed. Energies are electronic, with no zero-point energy unless they say so. PET-MAD ran with D3 dispersion. The slab is Mo66, with its lowest 30 atoms held, in a cell of 1.11 nm² by 25 Å, with a dipole correction. Its k-mesh is 2×2 shifted for structures and 3×3 for energies, which are extrapolated from a Gaussian smearing of 0.2 eV. Each energy had a search for lower electronic states. rev-vdW-DF2's also tested for a magnet, and the other methods have spin only where it found one. In a bond or a structure the slab's atoms are marked (s) and the layer's (l), and z is from the slab's highest atom under the layer alone. Atoms count as bonded within 1.22 times the sum of their covalent radii plus 0.1 Å, and hollows of different stacking aren't told apart. Wavenumbers are with the slab held still, so by the reduced mass the stretch of a bond to one of its atoms is too low, by up to about half where that atom is much the lighter. The layer is held still too, so the stretch of a heavy atom's bond to one of its light atoms can be several times too low. The layer's copies are spectators, and whatever the equation names is added to them. Every structure has that same count, which stay whole on the slab but are arranged anew, and its energy is taken against the layer alone, as its own search arranged it, which needn't be the lowest way. What is added can squeeze the spectators into the rest of a small cell, which can cost more than on a wide face at this coverage. Only a metal atom that is added, bare or in a complex, may bond to spectators, and not if one of its ligands is their like. Any other bond to one counts as another species, and so as another step. Whether such a layer would form, or last at a process's temperature, isn't tested here.", "the_layer_alone_in_rev-vdW-DF2": {"copies_by_their_bonds": {"O to 3 Mo": 7, "O to 4 Mo": 5, "O to 2 Mo": 3}}, "known_errors": ["Against 9 binding energies of H, O and small molecules on Ru, Rh and Ir, derived from measurements, the mean absolute error was 0.33 eV (29% of the mean size) in rev-vdW-DF2, 0.49 (43%) in r²SCAN+rVV10, 0.33 (29%) in optB88-vdW and 0.29 (25%) in RPBE. In rev-vdW-DF2, all of them were too strong. RPBE's error is mostly that of NH₃ and two alkanes, which it binds too weakly or not at all. In rev-vdW-DF2, 7 differences between them of over 0.2 eV (0.61 on average) were 25% off, and 100% had the right sign. So rev-vdW-DF2 missed our pass mark (0.2 eV and 25%, with differences under 50% off and 85% right in sign). Trends between faces are barely tested. No measured case had a halogen, a precursor or a large ligand, or was on Mo or a compound.", "That check is of clean faces. Among spectators only two values were checked, water's binding among O on Ru and CO's barrier to burning among O on Rh (with 0.44 of a layer, against the measured 0.5), and the mean absolute error was 0.18 eV (20% of the mean size) in rev-vdW-DF2, 0.33 (37%) in r²SCAN+rVV10, 0.18 (21%) in optB88-vdW and 0.27 (30%) in RPBE. These are too few for a pass.", "A lower arrangement may exist. A fragment that is no step's reactant has seldom had such a start.", "Of 161 random states and tops on covered faces, a search twice as long from another seed found one lower by over 0.1 eV for 29 (18%), by 1.12 eV at most, and only a higher one for 25. It found one for 1 of the 2 that had none.", "In 14 random cases with no spin in the narrower cells, VASP's r²SCAN+rVV10 gave the saddles' heights over their two ends within 0.008 eV of this program's on average (1.0% of their mean size), and 0.04 eV at worst."], "search": "The learned potential PET-MAD relaxed 68 starts, and then 32 changes to the lowest. Some were set aside, as it bonded to a spectator (11 starts). Another learned potential relaxed the lowest again. DFT relaxed 3 of the proposed structures.", "reaction": "CH4(g) + H2O(g) → CHOH* + 2 H2(g)", "in_rev-vdW-DF2": {"bonded": "C to 2 Mo", "bonded_on_the_clean_face": "C to 3 Mo; O to 1 Mo", "bonds_to_the_slab_Å": {"C1–Mo(s)": [2.08, 2.58]}, "own_bonds_Å": {"C1–H2": 1.1, "C1–O3": 1.32, "O3–H4": 0.99}, "bader_charge_e": -0.1, "bader_charges_e": {"C1": 0.26, "H2": 0.1, "O3": -1.04, "H4": 0.59}, "work_function_eV": {"the_layer_alone": 6.05, "with_it": 6.0}, "wavenumbers_cm-1": "102 122 235 302 498 576 900 1153 1245 1370 2973 3456", "to_the_nearest_spectators_Å": ["H4–O(l) 2.10", "C1–O(l) 2.75", "H4–O(l) 2.77"], "structure_Å": "C1 0.00 0.00 1.63; H2 -0.71 -0.43 2.36; O3 0.69 0.97 2.20; H4 1.35 1.34 1.57; Mo(s) 0.38 -0.96 -0.18; Mo(s) -1.62 0.90 -0.18; O(l) 1.82 0.59 -0.34; O(l) -1.03 -2.25 0.43; O(l) 2.90 3.35 0.44"}, "run_times": ["a search for a fragment's layers with the learned potential PET-MAD (92 atoms): 1,956 s on 16 vCPUs (AMD EPYC).", "anneals by molecular dynamics, and relaxations with a learned potential, and not DFT (81 atoms): 141 s on one shared H100.", "relaxations with a learned potential, and not DFT, 2 runs (81 to 85 atoms): 1 to 2 s each on one shared H100.", "rev-vdW-DF2 relaxation of a slab in our DFT code, 7 runs (81 to 85 atoms): 75 to 201 s each on 16 vCPUs (AMD EPYC, Intel Xeon).", "rev-vdW-DF2 single point on a slab in our DFT code, with a search for lower electronic states, 3 runs (81 to 85 atoms): 31 to 520 s each on 16 vCPUs (AMD EPYC).", "a search for a fragment's poses with the learned potential PET-MAD (70 atoms): 116 s on 16 vCPUs (AMD EPYC).", "a search for a fragment's poses among spectators with the learned potential PET-MAD (85 atoms): 414 s on 16 vCPUs (Intel Xeon).", "r²SCAN+rVV10 single point on a slab in our DFT code, with a search for lower electronic states, 2 runs (81 to 85 atoms): 199 to 452 s each on 16 vCPUs (AMD EPYC, Intel Xeon).", "optB88-vdW single point on a slab in our DFT code, with a search for lower electronic states, 2 runs (81 to 85 atoms): 76 to 101 s each on 16 vCPUs (AMD EPYC, Intel Xeon).", "RPBE single point on a slab in our DFT code, with a search for lower electronic states, 2 runs (81 to 85 atoms): 53 to 59 s each on 16 vCPUs (AMD EPYC).", "rev-vdW-DF2 force constants of an adsorbate by finite differences in our DFT code (85 atoms): 1,478 s on 16 vCPUs (Intel Xeon)."]}